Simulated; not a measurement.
{"material": "amorphous SiO₂/largely crystalline HfO₂ with an oxide layer of Sc, at 3.6×10¹⁴ cations/cm²", "family": "thinner and thicker dipole layers between amorphous silica and largely crystalline hafnia", "design": {"dopant": "Sc", "codopant": null, "share": 50, "cations": 4}, "added_cations_1e14_per_cm2": {"Sc": 3.63}, "method": "Learned potentials made this structure. NEP89 quenched the two films, and PET-MAD relaxed them, and then, with every mass set to 25 u, melted the middle of the stack at 5000 K, held it at 3200 K for 4.5 ps, cooled it to 1400 K in 9 ps and then to 100 K, and relaxed it. r²SCAN at 500 eV (PAW, Γ point, dipole correction) then relaxed it for up to 12 steps, towards 0.12 eV/Å. Atoms tagged 0 stayed where the potentials put them, and those tagged 2 moved as one body. The undoped stacks' and crystalline oxides' values were calculated beforehand in the DFT code, with the same PAW files. A threshold shift is the vacuum step of a blank, which is the same stack with a layer of HfO₂, less this stack's. The blank's layer has as many cations as this one. What HSE06 adds to the blank is taken from a blank with eight. No cell was tested for whether bonds still join the silica to the hafnia.", "check_against_measurements": "At this dose the method failed its check. With La, Al and Y, mean shifts from the blank were 0.165 V off, where predicting no shift gives 0.166, though the three came out in the measured order. From the stack with no layer, which wasn't the check's zero, they were 0.05 V off. The measured values were interpolated or scaled from other doses, and the other elements and quantities are unchecked at this one. Measured with Sc alone, in other stacks: −0.05 V for a whole film of its oxide, with fixed charge taken out (Adachi et al., ECS Transactions 11(4), 157, 2007).", "limits": "There is no silicon channel, gate metal or fixed charge, and the layer was put at the interface by hand. The potentials have no explicit long-range electrostatics. PET-MAD's energies favour large dipoles more than r²SCAN's do, so it probably exaggerates differences between layers. The slab's free faces can set its gap. The melt's height is fixed by an assumed volume for each oxide, which the added thickness mostly repeats.", "note": "This is one small glass. Its step scatters from glass to glass by 0.6 to 1.2 V, depending on the layer, so only the mean of many is a prediction. A state's shares are as the DFT code divides it among the atoms, and another division would give other shares.", "zero_of_the_shifts": "The blank only adds HfO₂ to HfO₂, which should shift nothing, yet its vacuum step lies 0.21 ± 0.05 V from that of the stack with no layer, for an unknown cause. So the zero of these shifts is unsure by about that much, and those from the blank were mostly more negative than the measured ones. This layer's mean shift is negative from the blank and positive from the stack with no layer, so the calculation doesn't show which way it moves a threshold.", "threshold_shift_of_all_cells_V": {"mean": -0.007, "standard_error": 0.067, "cells": 128, "mean_from_the_stack_with_no_layer": 0.206}, "r2SCAN": {"vacuum_step_hafnia_less_silica_eV": -1.284, "slab_gap_eV": 4.322, "highest_filled_state_shares": {"O": 0.95, "Si": 0.0, "Hf": 0.05, "Sc": 0.0}, "lowest_empty_state_shares": {"O": 0.26, "Si": 0.01, "Hf": 0.16, "Sc": 0.57}, "threshold_shift_V": 0.364, "largest_force_left_eV_per_angstrom": 0.078, "dopants": {"Sc": {"effective_coordination_number": 3.75, "oxygen_bond_angstrom": 2.026, "share_of_its_oxygens_on_Si": 0.36, "share_of_its_oxygens_on_Hf": 0.64}}, "Si_O_Si_bridges": 44, "oxygens_on_one_Si": 8, "O_O_bonds": 0}, "structure_from_the_learned_potentials": {"cell_angstrom": [10.5, 10.5, 28.0], "elements": "O Si O Si O O O O O O Si O Si O O O O Si O Si O O O Si O O Si O O O O Si Si Si O O Si O Si O O O O O O O Si Si Si O Si O Si Si O Si O O O O Si O Si Si O O O O O O Si O O Hf O O Hf Hf Hf Hf O Hf O O Hf O Hf Hf Hf Hf O Hf O O O Hf O O Hf Hf O O O O O O O O O O O Hf Hf O O O O O Hf O Hf Hf O Hf Hf O O O Hf O O O O O O O Hf O O O O O O O O O O Sc Sc O Sc O Sc O", "tags": "0111001110100100101001000110011000001110001100011101000001111011111110112112122221121222211112211221122221221212112122212112111222211211111212111111111111", "positions_angstrom": [[3.092, 1.121, 7.805], [0.379, 8.817, 11.627], [5.382, 5.401, 9.888], [5.889, 9.023, 11.092], [2.183, 6.984, 6.014], [3.866, 6.94, 8.054], [1.642, 2.378, 9.607], [0.021, 7.512, 10.651], [3.669, 0.763, 10.804], [9.058, 6.115, 8.723], [3.028, 9.742, 10.66], [5.565, 9.463, 7.647], [1.804, 0.98, 8.77], [6.164, 7.976, 12.255], [3.583, 2.873, 5.991], [0.832, 9.074, 6.652], [8.56, 1.577, 10.489], [8.568, 6.41, 7.213], [2.015, 10.015, 9.431], [7.041, 9.083, 8.208], [3.903, 4.361, 8.288], [8.254, 6.522, 13.973], [1.005, 6.893, 8.325], [4.42, 4.039, 6.774], [9.868, 6.897, 6.323], [0.057, 5.405, 14.156], [5.186, 1.345, 10.877], [9.535, 0.22, 5.644], [8.294, 2.97, 8.274], [0.139, 2.511, 11.642], [4.355, 8.82, 10.524], [8.001, 0.454, 6.177], [0.483, 0.132, 6.379], [3.167, 1.306, 6.2], [6.786, 10.088, 5.439], [8.024, 4.979, 6.59], [3.06, 5.392, 11.909], [4.707, 5.165, 12.269], [5.617, 4.307, 11.077], [7.524, 7.674, 7.454], [7.779, 2.079, 5.998], [0.487, 0.898, 7.826], [6.923, 8.945, 9.822], [5.813, 5.047, 14.999], [7.997, 10.326, 7.706], [5.934, 3.531, 6.98], [3.774, 6.914, 6.41], [7.567, 2.553, 9.718], [1.098, 3.44, 10.718], [2.021, 9.07, 11.744], [7.532, 3.424, 6.922], [2.317, 6.325, 13.008], [3.947, 5.738, 9.161], [5.308, 9.598, 6.05], [4.627, 8.132, 5.698], [0.841, 7.464, 6.802], [4.285, 0.281, 5.632], [6.154, 1.676, 9.578], [5.921, 0.104, 11.726], [10.294, 10.266, 11.102], [9.665, 1.186, 11.597], [4.343, 5.45, 5.946], [0.006, 6.325, 9.501], [1.595, 5.914, 14.455], [7.159, 3.848, 10.697], [0.417, 4.818, 10.083], [2.296, 3.968, 11.714], [2.962, 6.051, 10.406], [6.121, 8.371, 15.093], [1.712, 0.873, 5.567], [9.002, 5.178, 14.558], [4.978, 2.846, 11.473], [3.794, 3.098, 20.554], [6.69, 8.483, 17.065], [0.043, 1.961, 15.656], [8.994, 8.345, 22.509], [1.667, 8.291, 17.12], [10.291, 3.093, 22.137], [2.38, 8.346, 21.036], [5.043, 3.094, 22.138], [6.515, 10.094, 20.747], [6.656, 1.378, 17.35], [2.673, 10.061, 16.873], [9.043, 6.593, 20.551], [9.414, 9.766, 18.366], [8.994, 1.347, 22.509], [10.291, 6.593, 22.137], [10.292, 10.093, 22.138], [7.628, 1.344, 21.033], [8.804, 2.005, 14.755], [2.557, 4.796, 15.027], [3.774, 2.937, 18.428], [0.186, 9.795, 16.689], [9.043, 10.093, 20.552], [3.745, 8.347, 22.512], [6.768, 4.725, 16.704], [0.087, 7.941, 18.43], [3.745, 4.85, 22.513], [2.379, 4.847, 21.037], [4.169, 6.733, 18.44], [2.714, 8.379, 18.931], [0.935, 4.844, 22.559], [3.745, 1.347, 22.511], [8.994, 4.846, 22.51], [1.266, 6.596, 20.748], [5.261, 8.541, 18.573], [9.045, 3.094, 20.55], [6.188, 8.343, 22.557], [7.88, 10.204, 17.19], [6.516, 3.093, 20.748], [10.33, 1.319, 18.376], [5.042, 10.093, 22.138], [1.284, 1.155, 16.972], [8.711, 5.255, 16.173], [6.187, 1.344, 22.56], [6.017, 6.417, 17.479], [1.265, 3.094, 20.75], [1.266, 10.096, 20.749], [7.629, 4.844, 21.033], [7.804, 1.552, 18.983], [2.378, 1.345, 21.037], [9.173, 6.45, 18.299], [7.976, 8.257, 18.93], [7.628, 8.344, 21.034], [4.024, 10.139, 18.424], [3.31, 4.867, 18.788], [5.107, 1.357, 18.714], [3.794, 10.095, 20.553], [5.042, 6.593, 22.137], [6.515, 6.594, 20.746], [3.794, 6.597, 20.553], [7.782, 4.793, 18.78], [5.339, 3.277, 17.043], [0.936, 8.344, 22.561], [5.372, 10.296, 16.719], [10.339, 4.806, 18.39], [9.252, 3.132, 18.481], [7.009, 1.184, 15.175], [8.033, 2.878, 16.798], [0.936, 1.343, 22.561], [2.527, 1.3, 18.897], [6.187, 4.843, 22.559], [3.223, 7.076, 16.807], [2.741, 2.619, 16.724], [1.097, 7.269, 15.337], [10.262, 8.561, 13.09], [8.472, 3.784, 13.998], [4.007, 3.449, 15.254], [5.441, 0.141, 14.675], [4.317, 1.668, 14.497], [9.674, 7.929, 14.787], [9.07, 1.017, 13.082], [6.217, 6.821, 13.879], [8.619, 7.729, 16.59]]}, "structure_after_r2SCAN": {"cell_angstrom": [10.5, 10.5, 28.0], "elements": "O Si O Si O O O O O O Si O Si O O O O Si O Si O O O Si O O Si O O O O Si Si Si O O Si O Si O O O O O O O Si Si Si O Si O Si Si O Si O O O O Si O Si Si O O O O O O Si O O Hf O O Hf Hf Hf Hf O Hf O O Hf O Hf Hf Hf Hf O Hf O O O Hf O O Hf Hf O O O O O O O O O O O Hf Hf O O O O O Hf O Hf Hf O Hf Hf O O O Hf O O O O O O O Hf O O O O O O O O O O Sc Sc O Sc O Sc O", "tags": "0111001110100100101001000110011000001110001100011101000001111011111110112112122221121222211112211221122221221212112122212112111222211211111212111111111111", "positions_angstrom": [[3.092, 1.121, 7.805], [0.469, 8.793, 11.559], [5.404, 5.365, 9.847], [5.944, 8.977, 11.051], [2.183, 6.984, 6.014], [3.866, 6.94, 8.054], [1.665, 2.366, 9.603], [0.048, 7.479, 10.64], [3.718, 0.709, 10.786], [9.058, 6.115, 8.723], [3.093, 9.695, 10.582], [5.565, 9.463, 7.647], [1.804, 0.98, 8.77], [6.258, 7.899, 12.159], [3.583, 2.873, 5.991], [0.832, 9.074, 6.652], [8.64, 1.531, 10.391], [8.568, 6.41, 7.213], [2.072, 9.99, 9.367], [7.041, 9.083, 8.208], [3.903, 4.361, 8.288], [8.595, 6.432, 13.812], [1.005, 6.893, 8.325], [4.42, 4.039, 6.774], [9.868, 6.897, 6.323], [0.319, 4.944, 13.954], [5.225, 1.291, 10.889], [9.535, 0.22, 5.644], [8.294, 2.97, 8.274], [0.173, 2.476, 11.62], [4.43, 8.786, 10.447], [8.001, 0.454, 6.177], [0.483, 0.132, 6.379], [3.167, 1.306, 6.2], [6.786, 10.088, 5.439], [8.024, 4.979, 6.59], [3.136, 5.349, 11.876], [4.771, 5.105, 12.215], [5.646, 4.255, 11.022], [7.524, 7.674, 7.454], [7.779, 2.079, 5.998], [0.487, 0.898, 7.826], [6.995, 8.956, 9.811], [6.098, 4.876, 14.755], [7.997, 10.326, 7.706], [5.934, 3.531, 6.98], [3.774, 6.914, 6.41], [7.597, 2.505, 9.7], [1.122, 3.43, 10.709], [2.111, 9.005, 11.667], [7.532, 3.424, 6.922], [2.421, 6.281, 12.972], [3.947, 5.738, 9.161], [5.308, 9.598, 6.05], [4.627, 8.132, 5.698], [0.841, 7.464, 6.802], [4.285, 0.281, 5.632], [6.198, 1.603, 9.592], [5.95, 0.035, 11.753], [10.419, 10.236, 10.97], [9.744, 1.122, 11.484], [4.343, 5.45, 5.946], [0.012, 6.304, 9.493], [1.743, 5.639, 14.339], [7.189, 3.798, 10.674], [0.435, 4.799, 10.067], [2.352, 3.938, 11.665], [2.991, 6.058, 10.407], [6.419, 8.162, 14.89], [1.712, 0.873, 5.567], [9.258, 5.049, 14.358], [5.01, 2.8, 11.452], [4.088, 2.827, 20.267], [6.914, 8.245, 16.853], [0.267, 1.717, 15.363], [9.289, 8.074, 22.221], [1.914, 8.02, 16.871], [10.586, 2.823, 21.849], [2.674, 8.075, 20.748], [5.338, 2.823, 21.851], [6.809, 9.823, 20.459], [6.892, 1.127, 17.082], [2.875, 9.791, 16.584], [9.338, 6.322, 20.263], [9.635, 9.5, 18.087], [9.288, 1.076, 22.221], [10.585, 6.322, 21.849], [10.587, 9.822, 21.85], [7.923, 1.073, 20.746], [8.982, 1.912, 14.555], [2.816, 4.569, 14.818], [4.022, 2.675, 18.128], [0.358, 9.456, 16.285], [9.338, 9.822, 20.264], [4.04, 8.076, 22.224], [7.02, 4.488, 16.442], [0.332, 7.717, 18.18], [4.039, 4.58, 22.225], [2.673, 4.576, 20.75], [4.41, 6.471, 18.149], [2.971, 8.109, 18.648], [1.23, 4.573, 22.271], [4.039, 1.076, 22.224], [9.289, 4.575, 22.222], [1.56, 6.325, 20.46], [5.488, 8.291, 18.327], [9.339, 2.823, 20.263], [6.482, 8.072, 22.269], [8.116, 9.951, 16.895], [6.811, 2.823, 20.46], [10.607, 1.028, 18.047], [5.337, 9.822, 21.85], [1.534, 0.898, 16.63], [8.972, 5.061, 15.987], [6.481, 1.073, 22.272], [6.25, 6.152, 17.247], [1.56, 2.823, 20.462], [1.56, 9.825, 20.461], [7.924, 4.573, 20.746], [8.094, 1.262, 18.69], [2.672, 1.074, 20.75], [9.452, 6.166, 18.028], [8.219, 8.024, 18.678], [7.923, 8.074, 20.746], [4.264, 9.897, 18.132], [3.558, 4.602, 18.497], [5.362, 1.11, 18.448], [4.088, 9.824, 20.266], [5.336, 6.322, 21.849], [6.809, 6.323, 20.459], [4.089, 6.326, 20.265], [8.068, 4.533, 18.517], [5.583, 3.032, 16.747], [1.231, 8.073, 22.273], [5.59, 10.055, 16.458], [10.626, 4.526, 18.103], [9.536, 2.865, 18.207], [7.224, 0.988, 14.947], [8.282, 2.649, 16.552], [1.231, 1.072, 22.273], [2.791, 1.035, 18.599], [6.481, 4.572, 22.271], [3.468, 6.834, 16.506], [2.994, 2.334, 16.42], [1.143, 6.921, 15.242], [10.408, 8.604, 13.041], [8.576, 3.688, 13.829], [4.254, 3.194, 14.956], [5.709, -0.094, 14.365], [4.561, 1.414, 14.213], [9.917, 8.043, 14.797], [9.109, 0.852, 12.922], [6.538, 6.645, 13.686], [8.828, 7.484, 16.423]]}, "run_times": ["melt and quench of 2 cells with the learned potential PET-MAD, 64 runs (154 atoms): 1,883 to 4,346 s each on 4 vCPUs (AMD EPYC, Intel Xeon).", "r²SCAN relaxation, 128 runs (154 atoms): 101 to 874 s each on 16 vCPUs (AMD EPYC, Intel Xeon).", "HSE06 single point, 4 runs (154 atoms): 328 to 434 s each on 16 vCPUs (AMD EPYC)."]}